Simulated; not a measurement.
{"formula": "Rb3Bi2Cl9", "space_group": "P321", "property": "refractive index and optical absorption", "method": {"name": "r²SCAN with spin–orbit coupling, by independent particles, with the shift that would give HSE06's gap without the coupling, and without excitons, local fields or phonons", "program": "dft", "known_error": "In our tests it missed 15 measured gaps of compounds of Tl, Pb or Bi by 0.4 eV on average, mostly too low, and eight refractive indices were 4% too high."}, "notes": ["Each transition is smeared by 0.1 eV, which limits how well an onset is placed.", "The remaining notes are on the crystal's structure and ground state.", "Without spin–orbit coupling, the gap in r²SCAN+rVV10 of a compound of Pb, Bi or Po can be far wider than the real one, as it is in PbTe and Bi₂Te₃.", "With spin–orbit coupling a gap in r²SCAN+rVV10 is usually too narrow, so it needn't be nearer the real one than the gap without."], "values": {"refractive_index_at_long_wavelengths": 1.92, "electronic_permittivity": 3.67, "refractive_index_at_589_nm": 2.02, "refractive_index_at_589_nm_by_polarisation": {"across c": 2.02, "along c": 2.03}, "birefringence_at_long_wavelengths": 0.002, "birefringence_at_589_nm": 0.006, "abbe_number": 9.1, "onset_of_direct_absorption_at_1_per_μm_eV": 2.97, "onset_above_band_gap_eV": 0.16, "onset_of_direct_absorption_at_10_per_μm_eV": 3.17, "direct_absorption_at_589_nm_per_μm": 0, "efficiency_of_an_ideal_solar_cell_0.5_μm_thick_by_direct_absorption_percent": 4.7}, "structure": {"cell": {"a": 7.473, "c": 9.313}, "sites": [["Rb", "1a", 0, 0, 0], ["Rb", "2d", "1/3", "2/3", 0.3509], ["Bi", "2d", "1/3", "2/3", 0.8109], ["Cl", "3e", 0.4438, 0, 0], ["Cl", "6g", 0.1366, 0.8042, 0.6614]], "relaxed_in": "r²SCAN+rVV10", "starting_structure": "a calculated one, made by putting other elements into a structure from the Materials Project or the Crystallography Open Database and relaxing it with the learned potential PET-OMat"}, "ground_state": {"method": "r²SCAN+rVV10", "program": "dft", "energy_above_hull_meV_per_atom": 34, "magnetic_order": "none"}, "notes_on_the_results": {"notes": ["Every transition is moved up by 0.44 eV, which without the coupling would make the least direct gap 3.94 eV, as in HSE06. The coupling narrows r²SCAN's least direct gap by 0.98 eV, to 2.53 eV, which the shift makes 2.97 eV. It narrows r²SCAN's band gap by 1.14 eV, and the same change turns the 3.94 eV in HSE06 into 2.80 eV.", "All polarisations reach 1 per μm together, at 2.97 eV.", "Up to 10 eV, the mean ε₂, smoothed by 0.1 eV, has peaks of 4.2 at 5.2 eV and 2.6 at 6.9 eV.", "Sunlight (AM1.5G) offers 3.1 mA/cm² above the band gap of 2.80 eV, of which a film 500 nm thick on a mirror, with no reflection at its front, absorbs 2.0 by direct transitions. With only the radiative loss of a perfect absorber with that gap, a film's efficiency would be 4.7%.", "Without the coupling, by the same functional and shift, absorption would reach 1 per μm at 3.96 eV, which is 0.02 eV above its band gap of 3.94 eV; the spread between polarisations would be 0.16 eV; the index at 589 nm would be 1.94; the Abbe number would be 17.0; a film's efficiency would be 0.0%.", "The remaining notes are on the crystal's structure and ground state.", "Another structure of this formula, one built by analogy with a form of Rb₃Bi₂Br₉, in space group P2_1/c, lies 20 meV per atom below the crystal."]}, "run_times": {"this_property": ["r²SCAN single point, 2 runs (14 atoms): 12 s (18 k-points) and 23 s (100 k-points) on 4 vCPUs (Intel Xeon).", "r²SCAN single point with band energies, 2 runs (14 atoms, 18 k-points): 20 s (bands at 14 k-points) and 24 s (bands at 24 k-points) on 4 vCPUs (Intel Xeon).", "HSE06 single point with band energies (14 atoms, 18 k-points, bands at 3 k-points): 28 s on 16 vCPUs (Intel Xeon).", "r²SCAN+SOC single point with band energies (14 atoms, 18 k-points, with a search for the band edges over many further k-points): 14 s on 16 vCPUs (Intel Xeon).", "r²SCAN+SOC single point with independent-particle optics (14 atoms, 72 k-points, 1,944-point k-mesh for the optics, 276 bands): 14 min on 16 vCPUs (Intel Xeon).", "r²SCAN single point with independent-particle optics (14 atoms, 72 k-points, 1,944-point k-mesh for the optics, 138 bands): 1.9 min on 16 vCPUs (AMD EPYC).", "r²SCAN single point with independent-particle optics (14 atoms, 36 k-points, 138 bands, k·p interpolation between the k-points): 1.9 min on 4 vCPUs (Intel Xeon).", "Together these used 4.6 vCPU-hours."]}}